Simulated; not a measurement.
{"formula": "LaMnAgSi2", "space_group": "I-4m2", "property": "plasma frequency and Fermi velocity", "method": {"name": "r²SCAN", "program": "The DFT code and BoltzTraP2 26.3.1", "known_error": "In our tests on 28 metals, its plasma frequencies missed the measured ones by 13% in the median and were mostly too high, most of all in the magnets Fe and FeSn, at 1.7 and 2.6 times the measured."}, "notes": ["BoltzTraP2 interpolated the bands from 180 irreducible k-points. The sums over the Fermi surface are at 300 K, without spin–orbit coupling. The plasma frequency is Drude's, unscreened. All electrons are taken to have one mean free path λ, which isn't calculated. Correlations that make electrons heavier are left out.", "These are the figures of the magnetic order that is given, and can change much with that order.", "The remaining notes are on the crystal's structure and ground state.", "r²SCAN can give a metal moments that are too large, or that the real one lacks, and can choose the wrong order."], "structure": {"cell": {"a": 4.271, "c": 10.578}, "sites": [["La", "2a", 0, 0, 0], ["Mn", "2c", 0, 0.5, 0.25], ["Ag", "2d", 0, 0.5, 0.75], ["Si", "4e", 0, 0, 0.3862]], "relaxed_in": "r²SCAN", "starting_structure": "a calculated one from the Open Quantum Materials Database"}, "values": {"plasma_frequency_eV": 3.46, "rms_fermi_velocity_1e5_m_per_s": 4.73, "resistivity_times_mean_free_path_1e-16_ohm_m2": 22.3, "lowest_plasma_frequency_eV": 3.4, "highest_plasma_frequency_eV": 3.56, "resistivity_times_mean_free_path_along_best_axis_1e-16_ohm_m2": 18.1, "resistivity_times_mean_free_path_along_worst_axis_1e-16_ohm_m2": 25.2, "spin_polarisation_of_current_percent": 46}, "ground_state": {"method": "r²SCAN", "program": "dft", "energy_above_hull_meV_per_atom": 26, "magnetic_order": "ferromagnetic"}, "notes_on_the_results": {"notes": ["The plasma frequency is 3.40 eV in the ab plane and 3.56 along c, with a root mean square of 3.46.", "The resistivity times λ is 25.2 × 10⁻¹⁶ Ω m² in the ab plane and 18.1 along c, with a harmonic mean of 22.3.", "The mean plasma frequency is 2.96 eV for the majority spin and 1.79 eV for the minority spin, which add in squares. In these sums the two spins have 0.12 and 0.27 states per eV and atom, with root-mean-square velocities of 7.31 and 2.94 × 10⁵ m/s. With one relaxation time, the current's spin polarisation is 46%, in favour of the majority spin."]}, "run_times": {"this_property": ["r²SCAN single point with band energies (5 atoms, 1,024 k-points, bands at 89 k-points, spin-polarised): 31 s on 4 vCPUs (AMD EPYC).", "r²SCAN single point with band energies, 2 runs (5 atoms, 1,024 k-points, spin-polarised): 11 s (bands at 180 k-points) and 16 s (bands at 320 k-points) on 16 vCPUs (AMD EPYC).", "BoltzTraP2, band interpolation and Boltzmann transport, 2 runs (5 atoms, 6 bands): 12 s (89 irreducible k-points) and 12 s (180 irreducible k-points) on 4 vCPUs (AMD EPYC).", "Together these used 11 vCPU-minutes."]}}